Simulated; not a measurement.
{"formula": "Sr2TaNiS5", "space_group": "P2_1", "property": "electric field gradients and quadrupole couplings", "method": {"name": "r²SCAN", "program": "our DFT code", "known_error": "In our tests on 74 crystals, none a known magnet or with a U, 83 quadrupole couplings lay typically 10% from the measured ones, but small ones can be far off, and in four salts with nearly degenerate d orbitals Fe's Mössbauer splittings were mostly 1.6 to 3 times too large."}, "notes": ["The gradients are for atoms at rest. Vzz is the tensor's principal value of largest size. A coupling is the size of eQVzz/h, for the isotope's tabulated quadrupole moment Q (Stone, IAEA, INDC(NDS)-0833, 2021). A site's number counts its element's sites in the structure's order.", "Spin–orbit coupling is left out, which can move the gradients at and beside Ta. In our tests it moved some heavy elements' by next to nothing, and Bi's in Bi₂Se₃ by over half.", "The gradients are those of the magnetic state, whose order, uneven filling of the orbitals or slight distortion can give a site a gradient or an asymmetry that the structure's symmetry forbids. Where it makes a site's atoms differ, the largest is given. An NQR line leaves out the hyperfine field of that order, which would split it.", "The remaining notes are on the crystal's structure and ground state.", "r²SCAN's large moments can open a gap in a chalcogenide or pnictide of Fe, Co or Ni that is really a metal, as FeSe is, though a real gap may also be over twice as wide.", "r²SCAN can choose the wrong magnetic order, or give one to a crystal that really has none."], "caution": "Some of these results are doubtful; see the notes after them.", "structure": {"cell": {"a": 7.472, "b": 12.052, "c": 8.787, "beta": 102.24}, "sites": [["Sr", "2a", 0.055, 0, 0.2265], ["Sr", "2a", 0.0639, 0.6374, 0.2394], ["Sr", "2a", 0.4401, 0.502, 0.7626], ["Sr", "2a", 0.4429, 0.1356, 0.7542], ["Ni", "2a", 0.2088, 0.7569, 0.8307], ["Ni", "2a", 0.2946, 0.2541, 0.1328], ["Ta", "2a", 0.0779, 0.3343, 0.3878], ["Ta", "2a", 0.396, 0.8302, 0.6152], ["S", "2a", 0.027, 0.3527, 0.1122], ["S", "2a", 0.1447, 0.977, 0.5802], ["S", "2a", 0.1501, 0.687, 0.5946], ["S", "2a", 0.1709, 0.3206, 0.6807], ["S", "2a", 0.2487, 0.6048, 0.9848], ["S", "2a", 0.253, 0.0949, 0.0068], ["S", "2a", 0.3307, 0.8235, 0.3213], ["S", "2a", 0.3456, 0.1921, 0.3832], ["S", "2a", 0.3499, 0.47, 0.4105], ["S", "2a", 0.4632, 0.861, 0.888]], "relaxed_in": "r²SCAN", "starting_structure": "a calculated one from the Alexandria database"}, "values": {"sites": {"Sr1": {"Vzz_1e21_V_per_m2": -6.84, "asymmetry": 0.96, "isotope": "87Sr", "quadrupole_coupling_size_MHz": 50.5, "highest_NQR_line_MHz": 7.75}, "Sr2": {"Vzz_1e21_V_per_m2": 3.73, "asymmetry": 0.22, "isotope": "87Sr", "quadrupole_coupling_size_MHz": 27.5, "highest_NQR_line_MHz": 4.57}, "Sr3": {"Vzz_1e21_V_per_m2": -6.93, "asymmetry": 0.79, "isotope": "87Sr", "quadrupole_coupling_size_MHz": 51.1, "highest_NQR_line_MHz": 8.08}, "Sr4": {"Vzz_1e21_V_per_m2": 3.26, "asymmetry": 0.24, "isotope": "87Sr", "quadrupole_coupling_size_MHz": 24.0, "highest_NQR_line_MHz": 3.98}, "Ni1": {"Vzz_1e21_V_per_m2": -4.35, "asymmetry": 0.57, "isotope": "61Ni", "quadrupole_coupling_size_MHz": 17.0, "highest_NQR_line_MHz": 8.97}, "Ni2": {"Vzz_1e21_V_per_m2": 9.28, "asymmetry": 0.38, "isotope": "61Ni", "quadrupole_coupling_size_MHz": 36.4, "highest_NQR_line_MHz": 18.6}, "Ta1": {"Vzz_1e21_V_per_m2": -25.0, "asymmetry": 0.71, "isotope": "181Ta", "quadrupole_coupling_size_MHz": 1920, "highest_NQR_line_MHz": 389}, "Ta2": {"Vzz_1e21_V_per_m2": -26.8, "asymmetry": 0.57, "isotope": "181Ta", "quadrupole_coupling_size_MHz": 2051, "highest_NQR_line_MHz": 424}, "S1": {"Vzz_1e21_V_per_m2": -5.25, "asymmetry": 0.69, "Vzz_axis": "towards a neighbouring Ta", "isotope": "33S", "quadrupole_coupling_size_MHz": 8.82, "highest_NQR_line_MHz": 4.75}, "S2": {"Vzz_1e21_V_per_m2": -6.61, "asymmetry": 0.5, "Vzz_axis": "at 84° to its shortest bond (to Ta)", "isotope": "33S", "quadrupole_coupling_size_MHz": 11.1, "highest_NQR_line_MHz": 5.77}, "S3": {"Vzz_1e21_V_per_m2": -2.42, "asymmetry": 0.47, "Vzz_axis": "at 78° to its shortest bond (to Ni)", "isotope": "33S", "quadrupole_coupling_size_MHz": 4.05, "highest_NQR_line_MHz": 2.1}, "S4": {"Vzz_1e21_V_per_m2": 4.07, "asymmetry": 0.85, "Vzz_axis": "towards a neighbouring Ta", "isotope": "33S", "quadrupole_coupling_size_MHz": 6.82, "highest_NQR_line_MHz": 3.8}, "S5": {"Vzz_1e21_V_per_m2": 7.44, "asymmetry": 0.13, "Vzz_axis": "towards a neighbouring Ni", "isotope": "33S", "quadrupole_coupling_size_MHz": 12.5, "highest_NQR_line_MHz": 6.26}, "S6": {"Vzz_1e21_V_per_m2": 5.02, "asymmetry": 0.06, "Vzz_axis": "at 13° to its shortest bond (to Ni)", "isotope": "33S", "quadrupole_coupling_size_MHz": 8.42, "highest_NQR_line_MHz": 4.21}, "S7": {"Vzz_1e21_V_per_m2": 4.11, "asymmetry": 0.84, "Vzz_axis": "towards a neighbouring Ta", "isotope": "33S", "quadrupole_coupling_size_MHz": 6.89, "highest_NQR_line_MHz": 3.83}, "S8": {"Vzz_1e21_V_per_m2": -3.75, "asymmetry": 0.22, "Vzz_axis": "at 87° to its shortest bond (to Ni)", "isotope": "33S", "quadrupole_coupling_size_MHz": 6.3, "highest_NQR_line_MHz": 3.17}, "S9": {"Vzz_1e21_V_per_m2": -8.02, "asymmetry": 0.47, "Vzz_axis": "at 90° to its shortest bond (to Ta)", "isotope": "33S", "quadrupole_coupling_size_MHz": 13.5, "highest_NQR_line_MHz": 6.97}, "S10": {"Vzz_1e21_V_per_m2": -5.68, "asymmetry": 0.47, "Vzz_axis": "towards a neighbouring Ta", "isotope": "33S", "quadrupole_coupling_size_MHz": 9.52, "highest_NQR_line_MHz": 4.93}}}, "ground_state": {"method": "r²SCAN", "program": "our DFT code", "energy_above_hull_meV_per_atom": 82, "magnetic_order": "antiferromagnetic"}, "notes_on_the_results": {"notes": ["By Löwdin's projections, S2's p orbital along the axis of Vzz holds 1.64 electrons, and the two across it 1.50 each on average; S5's p orbital along the axis of Vzz holds 1.52 electrons, and the two across it 1.65 each on average; S9's p orbital along the axis of Vzz holds 1.69 electrons, and the two across it 1.52 each on average. These counts move charge from anions to cations, so they compare only between sites with like neighbours, and to about 0.03 electron. In our tests an imbalance of under 0.2 electron followed the gradient poorly.", "The gradient at Ni1 and Ni2 is less sure than the known error says. In our repeats of gradients over 0.3 × 10²¹ V/m² that passed our other checks, our DFT code's and VASP's sizes differed by over a quarter at 17 of 48 sites of Ni and 12 of 44 of Ir, against 4% of all others.", "Where the asymmetry is near 1, Vzz's sign and axis say little.", "The remaining notes are on the crystal's structure and ground state.", "The crystal's relaxation began in space group Cmc2_1 with 18 atoms in the primitive cell, and didn't keep that symmetry.", "The pattern of the opposed spins is in doubt, since the order that was lowest in rougher runs seems to lack a change of structure by which the ground state gained.", "Against the structure on which the magnetic orders were first compared, the lowest one's relaxation shifts atoms by up to 0.20 Å."]}, "run_times": {"this_property": ["Our DFT code, r²SCAN single point with electric field gradients (72 atoms, 80 k-points, spin-polarised): 37 min on 32 vCPUs (Intel Xeon).", "Our DFT code, r²SCAN single point (72 atoms, 80 k-points, spin-polarised): 2.2 h on 16 vCPUs (Intel Xeon).", "Together these used 55 vCPU-hours."]}}